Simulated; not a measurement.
{"formula": "EuCuGa3", "space_group": "I4mm", "property": "relaxed structure and formation energy", "method": {"name": "r²SCAN", "program": "dft", "known_error": "On alloys and other crystals with few anions or none in our tests, it missed measured formation enthalpies by 0.05 eV per atom and volumes by 1.5% on average."}, "notes": ["A learned potential took the relaxation's first steps, and DFT finished it. No distortion of lower symmetry was looked for, except any that an order of spins or orbitals brings, so the crystal may be unstable against one.", "The hull is built from a list of measured and predicted phases of these elements, in the same method. Most of those were relaxed by a learned potential and then loosely by DFT, which in a few left the potential's cell as it was.", "In our tests the cohesive energies of 22 transition metals missed by 0.4 eV per atom on average, and a compound carries its elements' errors in proportion.", "The states at the Fermi level are averaged over about 0.1 eV.", "A label such as Ga1 counts that element's sites, in the structure's order.", "r²SCAN puts Eu's filled 4f levels too high, which narrows the gap of a compound of divalent Eu or closes it, and its volume can be 5% too small.", "r²SCAN can choose the wrong magnetic order in a metal."], "structure": {"cell": {"a": 4.219, "c": 10.527}, "sites": [["Eu", "2a", 0, 0, 0], ["Cu", "2a", 0, 0, 0.3732], ["Ga", "2a", 0, 0, 0.6016], ["Ga", "4b", 0, 0.5, 0.2535]], "relaxed_in": "r²SCAN", "before_relaxation": {"source": "a measured one from the Crystallography Open Database", "space_group": "I4mm", "cell": {"a": 4.259, "c": 10.69}, "sites": [["Eu", "2a", 0, 0, 0], ["Cu", "2a", 0, 0, 0.3866], ["Ga", "2a", 0, 0, 0.6158], ["Ga", "4b", 0, 0.5, 0.2488]]}}, "values": {"formation_energy_eV_per_atom": -0.495, "energy_above_hull_meV_per_atom": 0, "cohesive_energy_eV_per_atom": 3.41, "band_gap_eV": 0.0, "states_at_fermi_level_per_eV_per_atom": 0.52, "unenhanced_sommerfeld_coefficient_mJ_per_K2_per_mol_of_atoms": 1.23, "density_g_per_cm3": 7.53, "volume_Å3_per_atom": 18.74, "magnetic_order": "antiferromagnetic", "kind_of_order_is_decided_in_this_method": true, "net_moment_μB_per_formula_unit": 0.0, "dimensions_of_bonding": 3, "is_polar": true, "nearest_neighbours_Å": {"Cu–Ga": 2.4, "Eu–Ga": 3.17}, "neighbours": {"Eu": "12 Ga (4 at 3.17, 4 at 3.34 and 4 at 3.40 Å) and 4 Cu at 3.27 Å", "Cu": "5 Ga (1 at 2.40 and 4 at 2.46 Å) and 4 Eu at 3.27 Å", "Ga1": "1 Cu at 2.40 Å, 4 Ga at 2.65 Å and 4 Eu at 3.17 Å", "Ga2": "2 Cu at 2.46 Å, 6 Ga (2 at 2.65 and 4 at 2.98 Å) and 4 Eu (2 at 3.34 and 2 at 3.40 Å) [distorted cuboctahedron]"}, "lowest_mixture_of_other_formulas": [{"formula": "Eu2CuGa7", "space_group": "P4mm", "share_of_atoms": 0.5, "formation_energy_eV_per_atom": -0.502, "structure_is_by_analogy": true}, {"formula": "Eu2Cu3Ga5", "space_group": "Ibam", "share_of_atoms": 0.5, "formation_energy_eV_per_atom": -0.445, "structure_is_by_analogy": true}], "energy_above_that_mixture_meV_per_atom": -22}, "measured": ["Measured at an unlisted temperature: a = 4.259 Å and c = 10.690 Å (Subbarao et al., Inorganic Chemistry, 2015; COD 4344616). The relaxed volume is 3.4% smaller. In the measured cell, the relaxed fractional coordinates put every atom within 0.12 Å of its measured place.", "Measured: volume 19.39 Å³/atom (293 K, diffraction)."], "notes_on_the_results": {"notes": ["The formation energy is relative to distorted bcc Eu (antiferromagnetic in r²SCAN), fcc Cu and α-Ga.", "Another structure of this formula, one built by analogy with a form of YbCuGa₃, in space group C2/m, lies 7 meV per atom above the crystal.", "The relaxed crystal is itself among the listed phases, and the Materials Project or the COD lists a sample in its space group."]}, "run_times": {"relaxation_and_ground_state": ["r²SCAN single point, 8 runs (spin-polarised): from 20 s (5 atoms, 128 k-points) to 2.6 min (5 atoms, 972 k-points) on 4 vCPUs, summing to 11 min.", "r²SCAN single point, 2 runs (10 atoms, spin-polarised): 46 s (288 k-points, light settings) and 1.8 min (576 k-points) on 16 vCPUs.", "r²SCAN relaxation (5 atoms, 400 k-points, spin-polarised, 6 steps): 1.9 min on 4 vCPUs (Intel Xeon).", "r²SCAN single point with band energies (10 atoms, 576 k-points, bands at 207 k-points, spin-polarised): 1.9 min on 16 vCPUs (AMD EPYC).", "Together these used 2.0 vCPU-hours."]}}